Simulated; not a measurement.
{"formula": "ScRuGe", "space_group": "P-62m", "property": "surface energy and work function", "of": {"face": "(1 1 -2 0)", "terminations": ["2 Ru, with 3 Ge at 0.88 Å beneath it as cut", "Ru, with 2 Sc at 0.36 Å beneath it as cut"]}, "method": {"name": "r²SCAN on a slab", "program": "dft", "known_error": "In our r²SCAN tests, work functions were 0.2 eV too low on average and up to 0.7 (37 faces of 16 crystals), and five elements' mean surface energies within 21% of measurement; compounds' are untested."}, "notes": ["The surface stress is rough: in our test on one face of a metal, it went from 0.8 to 1.9 N/m with the mesh and the thickness.", "The cut breaks 24.0 Sc–Ru (2.97 to 2.99 Å), 12.0 Sc–Ge (2.74 to 2.79 Å) and 9.6 Ru–Ge (2.65 Å) bonds per nm², for the two new faces together.", "The slab's two sides differ, so its energy and stress are their means, and any pair of numbers is in the order of the terminations.", "The slab is bare and stoichiometric. A learned potential (PET-OMat) chose its cut and starting positions, from which r²SCAN relaxed it, with its middle held. A reconstruction may have been missed, and no other thickness was tried."], "structure": {"cell": {"a": 6.959, "c": 3.456}, "sites": [["Sc", "3f", 0.4006, 0, 0], ["Ru", "3g", 0.7476, 0, 0.5], ["Ge", "1a", 0, 0, 0], ["Ge", "2d", "1/3", "2/3", 0.5]], "relaxed_in": "r²SCAN", "starting_structure": "a calculated one from the Materials Project", "slab": {"atoms": 27, "thickness_A": 10.4, "surface_cell": {"a": 3.46, "b": 12.05, "gamma": 90.0}}}, "values": {"mean_surface_energy_J_per_m2": 2.12, "work_function_eV": [4.53, 3.72], "mean_tensile_surface_stress_averaged_over_directions_N_per_m": 0.8, "outer_atoms_move_out_from_slab_middle_A": [{"Ru": -0.26}, {"Ru": -0.13}]}, "ground_state": {"method": "r²SCAN", "program": "dft", "energy_above_hull_meV_per_atom": 0, "magnetic_order": "none"}, "notes_on_the_results": {"notes": ["Another cut of this face gives 2.28 J/m², as the mean of its two sides."]}, "run_times": {"this_property": ["The learned potential PET-OMat, first guess at the structure, which DFT may not use (9 atoms): 9 s on 4 vCPUs (AMD EPYC).", "The learned potential PET-OMat, screening and relaxations of candidate slabs, 3 runs (at most 112 atoms): from 44 s (1 face) to 3.2 min (9 faces) on 16 vCPUs (Intel Xeon), summing to 5.0 min.", "r²SCAN relaxation in a fixed cell, 4 runs (cell with vacuum): from 36 s (27 atoms, 33 k-points, 4 steps) to 65 s (45 atoms, 25 k-points, 5 steps) on 16 vCPUs (AMD EPYC), summing to 3.2 min.", "r²SCAN single point, 4 runs (cell with vacuum): from 46 s (27 atoms, 80 k-points) to 68 s (45 atoms, 49 k-points) on 16 vCPUs (AMD EPYC), summing to 3.5 min.", "r²SCAN single point, 3 runs (9 atoms): from 90 s (1,323 k-points) to 1.7 min (1,520 k-points) on 4 vCPUs (AMD EPYC), summing to 4.8 min.", "Together these used 3.5 vCPU-hours.", "These runs were for 4 cuts of its faces together."]}}